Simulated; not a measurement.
{"formula": "Sr2Cu4Sn3Ge", "space_group": "P-4m2", "property": "electric field gradients and quadrupole couplings", "method": {"name": "r²SCAN", "program": "dft", "known_error": "In our tests on 74 crystals, 83 quadrupole couplings of various elements lay typically 10% from the measured ones, and within 25% four times in five, though small ones can be far off."}, "notes": ["Spin–orbit coupling is left out, which can move the gradients at and beside Sn. In our tests it moved some heavy elements' by next to nothing, and Bi's in Bi₂Se₃ by over half."], "caution": "Some of these results are doubtful; see the notes after them.", "values": {"sites": null}, "structure": {"cell": {"a": 4.468, "c": 10.643}, "sites": [["Sr", "2g", 0, 0.5, 0.2488], ["Cu", "1a", 0, 0, 0], ["Cu", "1b", 0.5, 0.5, 0], ["Cu", "2g", 0, 0.5, 0.6258], ["Sn", "1c", 0.5, 0.5, 0.5], ["Sn", "2g", 0, 0.5, 0.8723], ["Ge", "1d", 0, 0, 0.5]], "relaxed_in": "r²SCAN", "starting_structure": "a calculated one from the Alexandria database"}, "ground_state": {"method": "r²SCAN", "program": "dft", "energy_above_hull_meV_per_atom": 51, "magnetic_order": "none"}, "notes_on_the_results": {"notes": ["The gradients are for atoms at rest. Vzz is the tensor's principal value of largest size, in 10²¹ V/m², and η its asymmetry. C_Q is the size of eQVzz/h, for ⁶³Cu, which has spin 3/2 and Q = −220 mb (Stone, IAEA, INDC(NDS)-0833, 2021). A site's number counts its element's sites in the structure's order. None is given as a value, since a gradient at Cu didn't settle.", "The gradient at Cu1 didn't settle, since its Vzz of about −0.40 changes by 0.10 on a coarser mesh of k-points.", "The gradient at Cu2 didn't settle, since its Vzz of about −0.42 changes by 0.11 on a coarser mesh of k-points.", "At Cu3, Vzz = +0.53 at right angles to c and η = 0.93, so ⁶³Cu has C_Q = 2.80 MHz and its NQR line at 1.59 MHz. A coarser mesh of k-points changes it by 6%.", "By Löwdin's projections, Cu3's d orbitals hold 9.72 electrons, and dxy + dx²−y² − (dxz + dyz)/2 − dz² is +0.01, with z along the axis of Vzz. These counts move charge from anions to cations, so they compare only between sites with like neighbours, and to about 0.03 electron. A positive imbalance makes Vzz more positive, but uneven p orbitals, which aren't counted, often outweigh it.", "Vzz at other sites: Sr +1.79, Sn1 −16.1, Sn2 +3.19, Ge −9.78.", "At another element's site that isn't called unsure, a coarser mesh of k-points may change the gradient by up to a quarter, or by 0.04 × 10²¹ V/m² where it is small."]}, "run_times": {"this_property": ["r²SCAN single point with electric field gradients (10 atoms, 1,960 k-points): 47 s on 16 vCPUs (AMD EPYC).", "r²SCAN single point with electric field gradients (10 atoms, 864 k-points): 62 s on 4 vCPUs (AMD EPYC).", "r²SCAN single point (10 atoms, 432 k-points): 56 s on 4 vCPUs (AMD EPYC).", "Together these used 20 vCPU-minutes."]}}